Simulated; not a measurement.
{"formula": "IrB", "space_group": "Cmcm", "property": "Bader charges", "method": {"name": "r²SCAN, with Bader's analysis of the density", "program": "our DFT code", "known_error": "In our tests on over 100 crystals, our DFT code's and VASP's mean charges of an element differed by 0.01 e in the median, and by about 0.3 e at most, in perchlorates, where our DFT code's match a calculation with all the electrons."}, "notes": ["A Bader charge is not an oxidation state: in a salt it's usually smaller, and in an alloy it also counts how the atoms share the space.", "Our own script averages the atoms' charges, and gives any maximum of the density on a bond between two like atoms of a non-metal or metalloid to those atoms.", "Electrons between the atoms, as in an electride, count as an atom's unless the density has a maximum there.", "The values leave out spin–orbit coupling."], "caution": "The crystal's structure or ground state is in some doubt; see the notes after the results.", "values": {"mean_charges_e": {"Ir": -0.47, "B": 0.47}, "mean_basin_volumes_Å3": {"Ir": 17.1, "B": 5.9}}, "structure": {"cell": {"a": 3.984, "b": 5.853, "c": 3.944}, "sites": [["Ir", "4c", 0, 0.2466, 0.25], ["B", "4c", 0, 0.6057, 0.25]], "relaxed_in": "r²SCAN", "starting_structure": "a calculated one from the Open Quantum Materials Database"}, "ground_state": {"method": "r²SCAN", "program": "our DFT code", "energy_above_hull_meV_per_atom": 0, "magnetic_order": "none"}, "notes_on_the_results": {"notes": ["The remaining notes are on the crystal's structure and ground state.", "Learned potentials relaxed some other structures of this formula and put them higher, and DFT didn't calculate them, so one may still be lower."]}, "run_times": {"this_property": ["Our DFT code, r²SCAN single point with Bader charges (4 atoms, 4,608 k-points): 27 s on 4 vCPUs (AMD EPYC)."]}}